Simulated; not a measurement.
{"formula": "Ti2TaAu", "space_group": "P4/mmm", "property": "orbital make-up of the electronic states", "method": {"name": "r²SCAN, with Löwdin's projections of the states", "program": "our DFT code", "known_error": "In our tests on 61 crystals, our DFT code and VASP agreed within 0.05 eV on a centre and 1 point on a share nine times in ten, but another choice of orbitals often changes a share by 10 to 60% of itself, and typically moves a centre by 0.1 eV, or by 0.3 for an early metal's d and 0.7 for a metal's p."}, "notes": ["Our DFT code projects the states on free atoms' orbitals, made orthogonal by Löwdin's method, and our own script averages over energy, so counts and shares are approximate.", "A shell's centre is the mean energy of the middle 80% of its filled states, over all its element's atoms, and its marks are the means around their 10% and 90% points. Its count includes its share of the bonds, so a formally empty shell has one too.", "Energies are from the Fermi level, and states are counted down to −12 eV, or −17 for Ti 3d and Ta 5d. A shell may have gaps between its marks, so its centre is a mean and needn't be a level. Weight in a distant band can pull a mark far out, and the centre too.", "Densities of states are of both spins, and are converged to about 5%, except beside narrow peaks and in dips. Those at the Fermi level are averaged over about 0.1 eV, so beside a steep edge they take in its tail.", "The rest of the states lies in shells that aren't named, such as most elements' outer s, or in no orbital, as between the atoms. Most metals' empty p shells aren't projected on, so their neighbours' counts and shares take in part of that weight.", "These states are calculated without spin–orbit coupling, which would split Au 5d and Ta 5d."], "values": {"filled_shells": {"Ti 3d": {"electrons_per_atom": 2.9, "centre_eV": -1.48, "lower_mark_eV": -4.6, "upper_mark_eV": -0.2}, "Ta 5d": {"electrons_per_atom": 4.2, "centre_eV": -1.56, "lower_mark_eV": -3.5, "upper_mark_eV": -0.4}, "Au 5d": {"electrons_per_atom": 9.5, "centre_eV": -5.47, "lower_mark_eV": -6.2, "upper_mark_eV": -4.0}}, "states_at_the_fermi_level_per_eV_per_atom": 0.93, "mean_states_per_eV_per_atom_in_ranges_from_the_fermi_level": {"−1.5 to 0 eV": 1.07, "−0.3 to 0 eV": 1.03, "0 to 0.3 eV": 0.92, "0 to 1.5 eV": 0.96}, "shares_at_the_fermi_level_percent": {"Ti 3d": 57, "Ta 5d": 20, "Au 5d": 4, "the rest": 19}, "states_at_the_fermi_level_per_eV_per_atom_of_its_element": {"Ti 3d": 1.06, "Ta 5d": 0.75, "Au 5d": 0.15}}, "structure": {"cell": {"a": 3.248, "c": 6.448}, "sites": [["Ti", "2g", 0, 0, 0.2441], ["Ta", "1c", 0.5, 0.5, 0], ["Au", "1d", 0.5, 0.5, 0.5]], "relaxed_in": "r²SCAN", "starting_structure": "a calculated one from the Alexandria database"}, "ground_state": {"method": "r²SCAN", "program": "our DFT code", "energy_above_hull_meV_per_atom": 61, "magnetic_order": "none"}, "notes_on_the_results": {"notes": ["Within 1.5 eV of the Fermi level the density of states, per eV and atom and averaged over about 0.1 eV, is highest (1.28) at −0.70 eV. It stays above half of that from −2.18 to +0.93 eV, which reaches beyond those 1.5 eV. Within 1.5 eV of the Fermi level it is lowest (0.54) at +1.05 eV."]}, "run_times": {"this_property": ["Our DFT code, r²SCAN single point with density of states (4 atoms, 726 k-points, 4,000-point k-mesh for the density of states): 17 s on 4 vCPUs (AMD EPYC)."]}}